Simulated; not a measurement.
{"formula": "La2PtGe", "space_group": "P2_1/m", "property": "Bader charges", "method": {"name": "r²SCAN, with Bader's analysis of the density", "program": "our DFT code", "known_error": "In our tests on over 100 crystals, our DFT code's and VASP's mean charges of an element differed by 0.01 e in the median, and by about 0.3 e at most, in perchlorates, where our DFT code's match a calculation with all the electrons."}, "notes": ["A Bader charge is not an oxidation state: in a salt it's usually smaller, and in an alloy it also counts how the atoms share the space.", "Our own script averages the atoms' charges, and gives any maximum of the density on a bond between two like atoms of a non-metal or metalloid to those atoms.", "Electrons between the atoms, as in an electride, count as an atom's unless the density has a maximum there.", "The values leave out spin–orbit coupling."], "values": {"mean_charges_e": {"La": 1.49, "Pt": -1.63, "Ge": -1.35}, "mean_basin_volumes_Å3": {"La": 23.3, "Pt": 30.5, "Ge": 29.8}}, "structure": {"cell": {"a": 6.086, "b": 4.451, "c": 8.441, "beta": 110.53}, "sites": [["La", "2e", 0.2279, 0.25, 0.4435], ["La", "2e", 0.2274, 0.25, 0.9156], ["Pt", "2e", 0.6612, 0.25, 0.2928], ["Ge", "2e", 0.6677, 0.25, 0.7947]], "relaxed_in": "r²SCAN", "starting_structure": "a calculated one from the Alexandria database"}, "ground_state": {"method": "r²SCAN", "program": "our DFT code", "energy_above_hull_meV_per_atom": 36, "magnetic_order": "none"}, "run_times": {"this_property": ["Our DFT code, r²SCAN single point with Bader charges (8 atoms, 420 k-points): 16 s on 16 vCPUs (AMD EPYC)."]}}